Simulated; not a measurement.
{"material": "GaN with Zn on 8.33% of the cation sites and Ta on 4.17% of the cation sites, stress-free", "series": ["GaN with 4 X on cation sites and 2 Ta on cation sites, in a cell of 48 formula units, stress-free: the element X changes", "GaN with 4 Zn on cation sites and 2 X on cation sites, in a cell of 48 formula units, stress-free: the element X changes", "GaN with 2n Zn on cation sites and n Ta on cation sites, in a cell of 48 formula units, stress-free: the number n changes"], "method": "Plane-wave PAW DFT in our DFT code, with static nuclei, in a neutral periodic cell of 48 formula units, Ga42Zn4Ta2N48. Structures were searched with the learned potential PET-MAD, which also proposed the steps, and relaxed on r²SCAN+rVV10's forces at the k-point (¼, ¼, ¼). Values in r²SCAN, PBEsol and LDA are each relaxed again in that functional, on its own lattice, and HSE06's are single points on the r²SCAN+rVV10 structures. Energies, gaps and charges are taken on four k-points that include Γ, after a search for lower electronic states, which also tries spin in the main method, and in the others if the gap is narrow. A gap is between the last filled and the first empty level there, a defect's included. The smooth cutoff is centred at 570 eV, or 510 eV in HSE06. The cell's size and c/a are free, and it keeps its hexagonal shape. The cations are in one fixed quasi-random arrangement. Coordinations are Hoppe's effective ones, with their weighted bond lengths. The dopants' and vacancies' sites aren't searched again in the reversed state, so it can differ in energy. Uniform reversal is a climbing elastic band on which the columns of atoms along c are held in step. The atoms are otherwise free. A barrier is its top over the starting state. That top wasn't tested for a second unstable direction, so a lower way may lie beside it. The polarisation is half the charge that a reversal moves along c, by Berry phases. Those phases, and the images' and the reversed state's energies, are at (¼, ¼, ¼). The steepest slope is the field along c at which the band's own path would run downhill throughout. Nothing is relaxed in a field, so it only estimates the intrinsic coercive field. Real films switch by nuclei and moving walls, at lower fields. The free path holds no atoms, and its barrier depends on the cell's size. It was searched with PET-MAD, on which its way between the saddles rests. The other methods have only the saddle that is highest in the main one.", "known_errors": ["The checks against measurements give mean differences, for r²SCAN+rVV10 unless another method is named. Our marks were set beforehand. A value's is in brackets, and changes between compositions or stresses have to be within 50% of their size, with 80% going the right way.", "The polarisation, against the remanent one of AlScN, AlBN, AlYN, AlGdN, GaScN and ZnMgO films: 7% off on 15 values (mark 10%); the changes are 37% off; 6 of 6 go the right way. This met our marks.", "The steepest slope of a uniform reversal's energy against its polarisation, in stress-free cells, against alloy films' coercive fields: 4.0 times as large on 9 values (mark 50%). This missed our marks. In clamped AlScN it's 6 times. Films switch by nuclei and moving walls.", "That slope's relative changes, against those of coercive fields: the changes are 39% off; 12 of 14 go the right way. This met our marks.", "Barriers have no measured values. Other dopants weren't checked, nor the effects of vacancies.", "VASP's r²SCAN+rVV10 differs by 1% on 6 barriers (of 228 meV per formula unit on average).", "In undoped crystals, on 24 barriers (of 409 meV per formula unit on average), the differences from the RPA are 3% for r²SCAN+rVV10, 4% for r²SCAN, 8% for PBEsol, 4% for LDA and 2% for HSE06.", "The free path is searched twice, the second time harder, and the lower sound one is kept. ", "Our DFT code warns that the Berry phases' mesh is coarse, but 2×2×4 k-points changed 7 polarisations by 0.2% at most.", "Another quasi-random arrangement of the dopants changed 12 uniform barriers by 4% on average, and 19 meV per formula unit at most."], "starting_state": {"r²SCAN+rVV10": {"a_A": 3.195, "c_A": 5.192, "c_over_a": 1.625, "mean_u": 0.377, "least_and_most_buckling_of_a_column_A": [0.59, 0.66], "volume_per_cation_site_A3": 22.94, "by_element": {"Ga": {"coordination": 4.0, "bond_A": 1.945, "bader_charge_e": 1.67}, "Zn": {"coordination": 4.0, "bond_A": 2.019, "bader_charge_e": 1.12}, "Ta": {"coordination": 4.0, "bond_A": 1.943, "bader_charge_e": 2.5}, "N": {"coordination": 4.0, "bond_A": 1.951, "bader_charge_e": -1.66}}}, "gap_eV": {"r²SCAN+rVV10": 2.07, "HSE06": 2.98}}, "uniform_reversal": {"by the layered hexagonal structure": {"motion": "Each buckled layer flattens, and buckles the other way.", "barrier_meV_per_formula_unit": {"r²SCAN+rVV10": 415.3, "r²SCAN": 421.1, "PBEsol": 394.3, "LDA": 409.9, "HSE06": 415.2}, "polarisation_uC_per_cm2": {"r²SCAN+rVV10": 132.2, "r²SCAN": 131.6, "PBEsol": 131.9, "LDA": 134.7}, "steepest_slope_as_a_field_there_and_back_MV_per_cm": {"r²SCAN+rVV10": [33.9, 34.8], "r²SCAN": [33.0, 33.8], "PBEsol": [32.1, 33.1], "LDA": [33.7, 34.7]}, "reversed_state's_energy_meV_per_formula_unit": {"r²SCAN+rVV10": 2.2, "r²SCAN": 2.2, "PBEsol": 2.0, "LDA": 2.1}, "r²SCAN+rVV10": {"anions'_mean_travel_against_the_cations_A": 1.278, "effective_charge_of_an_anion_over_that_travel_e": -2.96, "images": {"charge_switched_uC_per_cm2": [0.0, 6.7, 18.3, 36.9, 63.6, 96.2, 133.1, 169.3, 201.8, 227.8, 246.3, 257.7, 264.5], "energy_meV_per_formula_unit": [0.0, 21.0, 76.9, 162.1, 272.0, 373.1, 415.7, 374.7, 274.4, 166.4, 80.6, 23.9, 2.2], "largest_force_left_eV_per_A": 0.07}}, "top": {"r²SCAN+rVV10": {"a_A": 3.316, "c_A": 4.724, "c_over_a": 1.425, "mean_u": 0.5008, "least_and_most_buckling_of_a_column_A": [-0.01, 0.0], "volume_per_cation_site_A3": 22.5, "by_element": {"Ga": {"coordination": 3.5, "bond_A": 1.938, "bader_charge_e": 1.7}, "Zn": {"coordination": 3.3, "bond_A": 1.991, "bader_charge_e": 1.15}, "Ta": {"coordination": 4.2, "bond_A": 1.982, "bader_charge_e": 2.55}, "N": {"coordination": 3.5, "bond_A": 1.945, "bader_charge_e": -1.69}}}, "gap_eV": {"r²SCAN+rVV10": 1.78, "HSE06": 2.6}}}}, "lowest_free_path_found": {"search": "PET-MAD relaxed 10 paths, towards 1 reversed state. The one that was kept, by its r²SCAN+rVV10 top, began as the route by the layered hexagonal structure, taken by single columns. It has 21 high summits in PET-MAD, of which r²SCAN+rVV10 refined 1.", "barrier_meV_per_formula_unit": {"r²SCAN+rVV10": 114.4, "r²SCAN": 108.2, "PBEsol": 107.2, "LDA": 114.9, "HSE06": 104.6}, "r²SCAN+rVV10": {"barrier_eV_per_cell": 5.49, "barrier_over_the_lowest_uniform_one": 0.28, "columns_at_the_top": {"under a fifth of the way": 10, "on their way": 1, "over four fifths of the way": 13}}, "top": {"r²SCAN+rVV10": {"a_A": 3.208, "c_A": 5.276, "c_over_a": 1.645, "mean_u": 0.5151, "least_and_most_buckling_of_a_column_A": [-0.7, 0.69], "volume_per_cation_site_A3": 23.51, "by_element": {"Ga": {"coordination": 3.9, "bond_A": 1.941, "bader_charge_e": 1.67}, "Zn": {"coordination": 3.9, "bond_A": 2.016, "bader_charge_e": 1.12}, "Ta": {"coordination": 4.0, "bond_A": 1.944, "bader_charge_e": 2.52}, "N": {"coordination": 3.9, "bond_A": 1.948, "bader_charge_e": -1.66}}}, "gap_eV": {"r²SCAN+rVV10": 1.83, "HSE06": 2.71}}}, "changes": {"from": "GaN, stress-free", "the barrier to uniform reversal by the layered hexagonal structure, in meV per formula unit": {"r²SCAN+rVV10": -74.9, "r²SCAN": -74.3, "PBEsol": -73.8, "LDA": -77.1, "HSE06": -74.5, "methods_agree_on_the_sign": "yes"}, "the barrier on the lowest free path found, in meV per formula unit": {"r²SCAN+rVV10": -11.8, "r²SCAN": -11.8, "PBEsol": -11.3, "LDA": -11.7, "HSE06": -11.8, "methods_agree_on_the_sign": "yes"}, "the polarisation that reverses by the layered hexagonal structure, in μC/cm²": {"r²SCAN+rVV10": -2.0, "r²SCAN": -1.9, "PBEsol": -1.8, "LDA": -1.9, "methods_agree_on_the_sign": "yes"}}, "r²SCAN+rVV10_structure_at_the_top_by_the_layered_hexagonal_structure": {"cell_A": [[9.949, 0.0, 0.0], [0.0, 11.488, 0.0], [0.0, 0.0, 9.449]], "fractional_positions": {"Ga": "0.0020 0.0011 0.9701; 0.1682 0.2503 0.9682; 0.0010 0.1668 0.2180; 0.1666 0.4155 0.2271; 0.9987 0.0013 0.4684; 0.1651 0.2496 0.4697; 0.9978 0.1678 0.7201; 0.1617 0.4134 0.7110; 0.9998 0.4971 0.9757; 0.1663 0.7530 0.9801; 0.0044 0.6644 0.2173; 0.1691 0.9206 0.2266; 0.9964 0.4980 0.4626; 0.1628 0.7519 0.4593; 0.9988 0.6624 0.7218; 0.1656 0.9198 0.7122; 0.3327 0.0015 0.9672; 0.4983 0.2503 0.9617; 0.3337 0.1671 0.2258; 0.5002 0.4122 0.2235; 0.5015 0.2506 0.4752; 0.3328 0.1650 0.7117; 0.3327 0.4973 0.9779; 0.4994 0.7542 0.9679; 0.3306 0.6635 0.2257; 0.4965 0.9213 0.2269; 0.5025 0.7530 0.4714; 0.5009 0.9225 0.7116; 0.6659 0.0004 0.9714; 0.8325 0.2502 0.9775; 0.6646 0.1655 0.2175; 0.6691 0.0010 0.4669; 0.8324 0.2502 0.4604; 0.6681 0.1670 0.7202; 0.8364 0.4141 0.7206; 0.6641 0.4963 0.9495; 0.8367 0.7522 0.9604; 0.8357 0.9190 0.2177; 0.6668 0.4963 0.4877; 0.8368 0.7517 0.4786; 0.6715 0.6679 0.7199; 0.8340 0.9206 0.7208", "Zn": "0.3326 0.0019 0.4705; 0.4959 0.4142 0.7120; 0.3342 0.4955 0.4584; 0.8340 0.4141 0.2178", "Ta": "0.3306 0.6648 0.7136; 0.6680 0.6646 0.2181", "N": "0.0021 0.9993 0.2189; 0.1672 0.2501 0.2205; 0.9984 0.1661 0.4671; 0.1607 0.4157 0.4714; 0.9991 0.0010 0.7204; 0.1651 0.2480 0.7182; 0.0004 0.1671 0.9718; 0.1662 0.4162 0.9671; 0.0040 0.5015 0.2172; 0.1700 0.7511 0.2213; 0.9992 0.6659 0.4693; 0.1613 0.9149 0.4731; 0.0003 0.5004 0.7221; 0.1624 0.7496 0.7193; 0.0011 0.6672 0.9704; 0.1653 0.9156 0.9664; 0.3325 0.0010 0.2053; 0.4996 0.2466 0.2176; 0.3332 0.1717 0.4716; 0.5066 0.4157 0.4520; 0.3331 0.9976 0.7332; 0.5004 0.2453 0.7198; 0.3326 0.1680 0.9668; 0.5008 0.4172 0.9840; 0.3324 0.5017 0.2098; 0.4943 0.7494 0.2213; 0.3336 0.6730 0.4863; 0.5053 0.9156 0.4690; 0.3251 0.5013 0.7286; 0.5064 0.7505 0.7184; 0.3340 0.6694 0.9538; 0.5013 0.9162 0.9703; 0.6666 0.9970 0.2189; 0.8325 0.2444 0.2182; 0.6674 0.1655 0.4685; 0.8321 0.4161 0.4834; 0.6683 0.9998 0.7201; 0.8330 0.2483 0.7205; 0.6660 0.1661 0.9700; 0.8316 0.4170 0.9559; 0.6649 0.5028 0.2175; 0.8387 0.7492 0.2185; 0.6688 0.6666 0.4554; 0.8339 0.9155 0.4664; 0.6683 0.5055 0.7201; 0.8343 0.7518 0.7210; 0.6668 0.6681 0.9832; 0.8340 0.9169 0.9728"}}, "run_times": ["one route's r²SCAN+rVV10 relaxations and elastic bands in our DFT code, with starts and steps from PET-MAD (96 atoms): 1,329 s on 8 vCPUs (Intel Xeon).", "a search for paths with PET-MAD, and its r²SCAN+rVV10 saddles in our DFT code, 2 runs (96 atoms): 2,415 to 7,854 s each on 16 vCPUs (Intel Xeon).", "r²SCAN+rVV10 single points in our DFT code, with a search for lower electronic states and Bader charges (96 atoms): 930 s on 8 vCPUs (AMD EPYC).", "the phases, bands and saddle relaxed again in r²SCAN, in our DFT code, with steps from PET-MAD (96 atoms): 1,083 s on 8 vCPUs (Intel Xeon).", "r²SCAN single points in our DFT code, with a search for lower electronic states (96 atoms): 925 s on 8 vCPUs (Intel Xeon).", "the phases, bands and saddle relaxed again in PBEsol, in our DFT code, with steps from PET-MAD (96 atoms): 562 s on 8 vCPUs (Intel Xeon).", "PBEsol single points in our DFT code, with a search for lower electronic states (96 atoms): 309 s on 8 vCPUs (AMD EPYC).", "the phases, bands and saddle relaxed again in LDA, in our DFT code, with steps from PET-MAD (96 atoms): 685 s on 8 vCPUs (Intel Xeon).", "LDA single points in our DFT code, with a search for lower electronic states (96 atoms): 207 s on 8 vCPUs (Intel Xeon).", "HSE06 single points in our DFT code, with a search for lower electronic states (96 atoms): 83 s on one H100.", "r²SCAN+rVV10 single points in our DFT code, with a search for lower electronic states and Berry phases (96 atoms): 1,150 s on 8 vCPUs (Intel Xeon).", "r²SCAN single points in our DFT code, with a search for lower electronic states and Berry phases (96 atoms): 2,678 s on 8 vCPUs (Intel Xeon).", "PBEsol single points in our DFT code, with a search for lower electronic states and Berry phases (96 atoms): 262 s on 8 vCPUs (Intel Xeon).", "LDA single points in our DFT code, with a search for lower electronic states and Berry phases (96 atoms): 201 s on 8 vCPUs (Intel Xeon)."]}